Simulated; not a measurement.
{"formula": "CsK2(CO3)2", "space_group": "C2/m", "property": "band gap", "method": {"name": "HSE06, without phonons or spin–orbit coupling", "program": "dft", "known_error": "In our tests HSE06 and r²SCAN disagreed on which magnets are half-metals, as on Co₂MnSi and Co₂FeSi, and we have no test of one spin's gap against measurement."}, "notes": ["HSE06 exaggerates a metal's splitting of the spins, and can make a half-metal of one that really has no such gap, or no moments.", "The calculation keeps the crystal's symmetry, so it could miss a gap that needs orbitals or charges to order, or atoms to pair.", "The remaining notes are on the crystal's structure and ground state.", "r²SCAN can give a metal moments that are too large, or that the real one lacks, and can choose the wrong order."], "caution": "The crystal's structure or ground state is in some doubt; see the notes after the results.", "values": {"band_gap_eV": 0.0, "gap_of_one_spin_eV": 6.02, "sizes_of_the_largest_moments_within_atomic_spheres_μB": {"O": 0.12}}, "structure": {"cell": {"a": 9.91, "b": 5.318, "c": 8.357, "beta": 113.1}, "sites": [["Cs", "2a", 0, 0, 0], ["K", "4i", 0.182, 0, 0.6204], ["C", "4i", 0.4713, 0, 0.2952], ["O", "4i", 0.3316, 0, 0.2204], ["O", "8j", 0.0425, 0.2922, 0.3319]], "relaxed_in": "r²SCAN", "starting_structure": "a calculated one from the Alexandria database"}, "ground_state": {"method": "r²SCAN", "program": "dft", "energy_above_hull_meV_per_atom": 39, "band_gap_eV": 0.0, "magnetic_order": "ferromagnetic", "kind_of_order_is_decided_in_this_method": false}, "notes_on_the_results": {"notes": ["It is a half-metal in HSE06: the majority spin has a gap of 6.02 eV, with the Fermi level about 1.4 eV above the gap's lower edge.", "In r²SCAN it is a half-metal too.", "The remaining notes are on the crystal's structure and ground state.", "The crystal's relaxation began in space group P-1 with 11 atoms in the primitive cell, and ended within 0.03 Å of the higher symmetry of space group C2/m.", "The magnetic order is undecided, since a rougher run with opposed spins, which are slight within the atomic spheres, ended near or below parallel spins and wasn't followed up.", "The ground state's Fermi level lies about 0.1 eV above a gap of about 0.5 eV, with 1 electron between them for every 11 atoms, and about 0.2 eV below a gap of about 4.0 eV, with 1 hole between them for every 11 atoms. The crystal's carriers and moments are those of holes in its anions' p bands. A functional without exact exchange spreads such holes too far, and so can a hybrid on the same symmetric structure. A real crystal would probably trap them, on single anions or in bonds between two, and not be a magnetic metal."]}, "run_times": {"this_property": ["HSE06 single point with band energies (11 atoms, 90 k-points, bands at 11 k-points, spin-polarised): 86 s on 16 vCPUs (Intel Xeon)."]}}